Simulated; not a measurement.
{"formula": "Ta2Ru5B2P", "space_group": "P4/mbm", "property": "relaxed structure and formation energy", "method": {"name": "r²SCAN", "program": "dft", "known_error": "On alloys and other crystals with few anions or none in our tests, it missed measured formation enthalpies by 0.05 eV per atom and volumes by 1.5% on average. Its competing phases and elements may have used any of our builds. Put on one zero, their energies agreed within 0.13 meV per atom in nine of ten, but about one magnetic run in fifty ended in another state."}, "notes": ["A learned potential took the relaxation's first steps, and DFT finished it. No distortion of lower symmetry was looked for, except any that an order of spins or orbitals brings, so the crystal may be unstable against one.", "The values with spin–orbit coupling rest on a further run, with no atom moved. All the others leave it out.", "The hull is built from a list of measured and predicted phases of these elements, in the same method. Most of those were relaxed by a learned potential and then loosely by DFT, which in a few left the potential's cell as it was.", "In our tests the cohesive energies of 22 transition metals missed by 0.4 eV per atom on average, and a compound carries its elements' errors in proportion.", "The states at the Fermi level are averaged over about 0.1 eV.", "A label such as Ru1 counts that element's sites, in the structure's order.", "Our list of phases has no other structure of this formula, so none was compared."], "structure": {"cell": {"a": 9.199, "c": 2.923}, "sites": [["Ta", "4g", 0.176, 0.676, 0], ["Ru", "2c", 0, 0.5, 0.5], ["Ru", "8j", 0.0668, 0.2083, 0.5], ["B", "4g", 0.3751, 0.8751, 0], ["P", "2a", 0, 0, 0]], "relaxed_in": "r²SCAN", "before_relaxation": {"source": "a guess, made by putting other elements into another crystal's structure, and relaxing or resizing it with learned potentials", "space_group": "P4/mbm", "cell": {"a": 9.167, "c": 2.955}, "sites": [["Ta", "4g", 0.175, 0.675, 0], ["Ru", "2c", 0, 0.5, 0.5], ["Ru", "8j", 0.0662, 0.2079, 0.5], ["B", "4g", 0.3744, 0.8744, 0], ["P", "2a", 0, 0, 0]]}}, "values": {"formation_energy_eV_per_atom": -0.617, "energy_above_hull_meV_per_atom": 0, "cohesive_energy_eV_per_atom": 6.93, "band_gap_eV": 0.0, "states_at_fermi_level_per_eV_per_atom": 0.23, "unenhanced_sommerfeld_coefficient_mJ_per_K2_per_mol_of_atoms": 0.53, "density_g_per_cm3": 12.35, "volume_Å3_per_atom": 12.37, "magnetic_order": "none", "formation_energy_with_spin_orbit_eV_per_atom": -0.616, "band_gap_with_spin_orbit_eV": 0.0, "states_at_fermi_level_with_spin_orbit_per_eV_per_atom": 0.24, "dimensions_of_bonding": 3, "is_polar": false, "nearest_neighbours_Å": {"Ru–B": 2.19, "Ru–P": 2.49, "Ta–B": 2.59}, "neighbours": {"Ta": "3 B (1 at 2.59 and 2 at 2.81 Å), 10 Ru (2 at 2.72, 4 at 2.80 and 4 at 2.87 Å) and 2 Ta at 2.92 Å", "Ru1": "4 B at 2.19 Å, 4 Ta at 2.72 Å and 6 Ru (4 at 2.75 and 2 at 2.92 Å)", "Ru2": "2 B at 2.19 Å (84° apart), 2 P at 2.49 Å, 6 Ru at 2.75 to 2.93 Å and 4 Ta (2 at 2.80 and 2 at 2.87 Å)", "B": "6 Ru at 2.19 Å and 3 Ta (1 at 2.59 and 2 at 2.81 Å)", "P": "8 Ru at 2.49 Å [PRu₈ cube]"}, "lowest_mixture_of_other_formulas": [{"formula": "Ta3Ru5B2", "space_group": "P4/mbm", "share_of_atoms": 0.537, "formation_energy_eV_per_atom": -0.583, "structure_is_from": "the Materials Project"}, {"formula": "Ru3P2", "space_group": "P-3m1", "share_of_atoms": 0.25, "formation_energy_eV_per_atom": -0.557, "structure_is_from": "Alexandria"}, {"formula": "Ta7Ru6B8", "space_group": "P6/m", "share_of_atoms": 0.117, "formation_energy_eV_per_atom": -0.707, "structure_is_from": "the Materials Project"}, {"formula": "RuB", "space_group": "P-6m2", "share_of_atoms": 0.096, "formation_energy_eV_per_atom": -0.356, "structure_is_by_analogy": true}], "energy_above_that_mixture_meV_per_atom": -48}, "notes_on_the_results": {"notes": ["The formation energy is relative to bcc Ta, hcp Ru, α-rhombohedral B and black P (measured enthalpies usually start from red P or else from white P, which lies higher).", "The relaxed crystal is itself among the listed phases, one built by analogy with a form of Ta₂Ru₅SiB₂.", "No lower state came from starting with parallel or opposed spins.", "Its electrons could fill whole bands, but these overlap the next by at least 1.67 eV."]}, "run_times": {"relaxation_and_ground_state": ["The learned potential PET-MAD, first guess at the structure, which DFT may not use (20 atoms): 12 s on 4 vCPUs (AMD EPYC).", "r²SCAN single point, 7 runs (20 atoms): from 13 s (126 k-points, light settings) to 30 s (126 k-points, spin-polarised, light settings) on 4 vCPUs, summing to 2.6 min.", "r²SCAN single point, 6 runs: from 10 s (20 atoms, 126 k-points, spin-polarised, light settings) to 36 s (40 atoms, 64 k-points, spin-polarised, light settings) on 16 vCPUs (AMD EPYC), summing to 1.9 min.", "r²SCAN relaxation, 2 runs (20 atoms): 17 s (144 k-points, 6 steps) and 17 s (352 k-points, 4 steps) on 16 vCPUs (AMD EPYC).", "r²SCAN single point with band energies (20 atoms, 162 k-points, bands at 120 k-points): 17 s on 16 vCPUs (AMD EPYC).", "r²SCAN single point with density of states (20 atoms, 108 k-points, 864-point k-mesh for the density of states): 11 s on 16 vCPUs (AMD EPYC).", "r²SCAN+SOC single point with density of states (20 atoms, 108 k-points, 864-point k-mesh for the density of states): 47 s on 16 vCPUs (AMD EPYC).", "Together these used 70 vCPU-minutes."]}}